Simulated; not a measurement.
{"formula": "HfZrMoRh", "space_group": "P4mm", "property": "electric field gradients and quadrupole couplings", "method": {"name": "r²SCAN", "program": "dft", "known_error": "In our tests on 74 crystals, 83 quadrupole couplings of various elements lay typically 10% from the measured ones, and within 25% four times in five, though small ones can be far off."}, "notes": ["The gradients are for atoms at rest. Vzz is the tensor's principal value of largest size. A coupling is the size of eQVzz/h, for the isotope's tabulated quadrupole moment Q (Stone, IAEA, INDC(NDS)-0833, 2021).", "Spin–orbit coupling is left out, which can move the gradients at and beside Hf. In our tests it moved some heavy elements' by next to nothing, and Bi's in Bi₂Se₃ by over half."], "caution": "Some of these results are doubtful; see the notes after them.", "structure": {"cell": {"a": 3.29, "c": 6.593}, "sites": [["Hf", "1a", 0, 0, 0], ["Zr", "1a", 0, 0, 0.4984], ["Mo", "1b", 0.5, 0.5, 0.2484], ["Rh", "1b", 0.5, 0.5, 0.7528]], "relaxed_in": "r²SCAN", "starting_structure": "a calculated one from the Alexandria database"}, "values": {"sites": {"Hf": {"Vzz_1e21_V_per_m2": 2.26, "asymmetry": 0.0, "Vzz_axis": "along c", "isotope": "177Hf", "quadrupole_coupling_size_MHz": 184, "highest_NQR_line_MHz": 39.5}, "Zr": {"Vzz_1e21_V_per_m2": -0.06, "asymmetry": 0.0, "isotope": "91Zr", "quadrupole_coupling_size_MHz": 0.276, "highest_NQR_line_MHz": 0.083}, "Mo": {"Vzz_1e21_V_per_m2": 8.96, "asymmetry": 0.0, "isotope": "95Mo", "quadrupole_coupling_size_MHz": 4.77, "highest_NQR_line_MHz": 1.43}, "Rh": {"Vzz_1e21_V_per_m2": -7.12, "asymmetry": 0.0}}}, "ground_state": {"method": "r²SCAN", "program": "dft", "energy_above_hull_meV_per_atom": 37, "magnetic_order": "none"}, "notes_on_the_results": {"notes": ["At Zr, Mo and Rh, a coarser mesh of k-points may change the gradient by up to a quarter, or by 0.04 × 10²¹ V/m² where it is small."]}, "run_times": {"this_property": ["r²SCAN single point with electric field gradients (4 atoms, 13,824 k-points): 14 s on 16 vCPUs (AMD EPYC).", "r²SCAN single point with electric field gradients (4 atoms, 5,408 k-points): 76 s on 4 vCPUs (Intel Xeon).", "Together these used 8.8 vCPU-minutes."]}}